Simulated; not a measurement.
{"formula": "BaInAs", "space_group": "Pnma", "property": "electric field gradients and quadrupole couplings", "method": {"name": "r²SCAN+rVV10", "program": "dft", "known_error": "In our tests on 74 crystals, 83 quadrupole couplings of various elements lay typically 10% from the measured ones, and within 25% four times in five, though small ones can be far off."}, "notes": ["The gradients are for atoms at rest. Vzz is the tensor's principal value of largest size. A coupling is the size of eQVzz/h, for the isotope's tabulated quadrupole moment Q (Stone, IAEA, INDC(NDS)-0833, 2021).", "Spin–orbit coupling is left out, which can move the gradients at and beside In. In our tests it moved some heavy elements' by next to nothing, and Bi's in Bi₂Se₃ by over half."], "caution": "Some of these results are doubtful; see the notes after them.", "structure": {"cell": {"a": 7.855, "b": 5.062, "c": 9.541}, "sites": [["Ba", "4c", 0.1338, 0.25, 0.1631], ["In", "4c", 0.4924, 0.25, 0.9243], ["As", "4c", 0.1558, 0.25, 0.8237]], "relaxed_in": "r²SCAN+rVV10", "starting_structure": "a calculated one from the Open Quantum Materials Database"}, "values": {"sites": {"Ba": {"Vzz_1e21_V_per_m2": 6.5, "asymmetry": 0.26, "isotope": "137Ba", "quadrupole_coupling_size_MHz": 37.1, "highest_NQR_line_MHz": 18.7}, "In": {"Vzz_1e21_V_per_m2": 11.2, "asymmetry": 0.3, "isotope": "115In", "quadrupole_coupling_size_MHz": 210, "highest_NQR_line_MHz": 34.7}, "As": {"Vzz_1e21_V_per_m2": 18.1, "asymmetry": 0.4, "Vzz_axis": "at 15° to its shortest bond (to In)", "isotope": "75As", "quadrupole_coupling_size_MHz": 136, "highest_NQR_line_MHz": 70.0}}}, "ground_state": {"method": "r²SCAN+rVV10", "program": "dft", "energy_above_hull_meV_per_atom": 0, "magnetic_order": "none"}, "notes_on_the_results": {"notes": ["By Löwdin's projections, As's p orbital along the axis of Vzz holds 1.09 electrons, and the two across it 1.39 each on average. These counts move charge from anions to cations, so they compare only between sites with like neighbours, and to about 0.03 electron. In our tests such counts followed large changes of a gradient, but not always those of about 10%.", "At Ba and In, a coarser mesh of k-points may change the gradient by up to a quarter, or by 0.04 × 10²¹ V/m² where it is small."]}, "run_times": {"this_property": ["r²SCAN+rVV10 single point with electric field gradients, 2 runs (12 atoms): 14 s (240 k-points) and 20 s (480 k-points) on 16 vCPUs (AMD EPYC).", "r²SCAN+rVV10 single point (12 atoms, 240 k-points): 20 s on 16 vCPUs (AMD EPYC).", "Together these used 14 vCPU-minutes."]}}